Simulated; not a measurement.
{"material": "amorphous Fe₆₂B₂₈Si₁₀", "nominal_atomic_percent": {"B": 28.0, "Fe": 62.0, "Si": 10.0}, "how_its_cells_were_made": "The learned potential PET-OMat-S 1.0 cooled 4 melts of about 100 atoms (starting temperature 2200 to 2400 K) at 61 to 67 K/ps, with its pressure corrected to DFT's, to 45% of their starting temperature, and then to 300 K in a few ps. VASP, in r²SCAN at one k-point, with collinear spin from a ferromagnetic start, then relaxed each glass's atoms and volume at 0 K. So fast a quench leaves more disorder than a real glass has, and the composition may really crystallise or unmix.", "cell": "Number 1 of 4. One cell's values scatter about the glass's.", "atoms_in_the_cell": {"B": 28, "Fe": 62, "Si": 10}, "structure": {"method": "A learned potential's quench, relaxed in r²SCAN by VASP.", "cubic_cell_side_angstrom": 9.981, "positions_angstrom": {"B": [[4.78, 8.41, 1.43], [5.07, 6.35, 5.25], [5.98, 5.95, 1.78], [2.92, 2.02, 2.59], [1.55, 7.48, 0.09], [1.47, 3.17, 2.5], [3.08, 2.87, 6.6], [6.27, 5.33, 6.34], [6.74, 8.45, 5.78], [4.58, 2.44, 5.78], [9.17, 4.5, 9.33], [2.13, 0.35, 0.0], [7.22, 1.71, 1.72], [1.5, 6.8, 1.76], [8.86, 4.5, 1.3], [8.02, 5.63, 6.31], [9.2, 9.61, 8.69], [8.75, 4.33, 3.2], [1.98, 9.36, 5.53], [9.33, 4.43, 6.14], [3.83, 5.91, 9.14], [5.66, 3.12, 4.54], [0.9, 4.84, 8.91], [0.82, 9.39, 2.84], [1.46, 1.94, 3.69], [1.03, 9.86, 8.67], [3.96, 8.79, 2.94], [6.24, 3.55, 9.32]], "Fe": [[3.56, 8.06, 9.59], [7.62, 3.94, 7.63], [8.09, 2.85, 0.0], [5.28, 4.96, 3.53], [1.23, 1.09, 1.79], [3.07, 3.16, 4.43], [6.9, 3.79, 2.08], [7.24, 1.66, 3.85], [7.31, 7.93, 1.42], [0.72, 3.56, 0.5], [1.5, 1.69, 5.74], [7.01, 6.62, 4.92], [0.24, 9.9, 6.72], [7.81, 8.64, 3.88], [4.69, 2.74, 7.97], [3.82, 8.26, 5.13], [4.96, 2.38, 2.68], [0.29, 3.53, 4.39], [6.07, 9.98, 2.28], [6.6, 7.03, 7.48], [1.94, 7.66, 3.7], [3.72, 6.59, 2.23], [3.84, 0.41, 1.35], [7.27, 9.38, 7.64], [8.13, 7.76, 9.19], [0.06, 9.0, 0.59], [3.73, 0.68, 6.14], [0.37, 7.97, 8.36], [1.6, 4.63, 6.29], [2.84, 4.1, 8.41], [7.53, 4.14, 4.83], [8.69, 7.74, 6.44], [7.87, 6.02, 2.68], [2.27, 8.69, 1.58], [6.48, 1.9, 6.11], [0.09, 1.38, 9.71], [9.81, 6.27, 0.39], [5.43, 5.04, 8.22], [4.8, 4.53, 0.59], [3.01, 2.51, 0.41], [7.81, 0.35, 0.11], [1.45, 7.27, 6.13], [2.03, 1.76, 8.14], [9.58, 6.04, 4.72], [9.48, 5.84, 7.72], [5.58, 1.95, 0.48], [8.6, 1.38, 7.77], [1.98, 6.42, 8.35], [2.54, 8.97, 7.51], [0.09, 3.24, 7.84], [4.51, 4.43, 5.99], [5.77, 9.21, 9.74], [9.26, 2.55, 2.27], [9.81, 0.77, 4.11], [0.57, 5.09, 2.5], [2.34, 5.39, 0.52], [7.37, 5.39, 0.01], [2.72, 0.26, 3.77], [5.63, 7.57, 3.32], [4.03, 0.56, 8.81], [3.92, 6.59, 7.03], [9.68, 7.62, 2.58]], "Si": [[8.66, 0.1, 2.22], [5.61, 6.87, 9.81], [5.58, 9.95, 4.62], [0.05, 8.55, 4.75], [3.04, 5.83, 4.72], [8.1, 0.13, 5.63], [4.92, 8.77, 7.36], [3.29, 4.19, 2.31], [8.89, 2.39, 5.76], [6.46, 1.44, 8.47]]}}, "density": {"method": "The volume that VASP's r²SCAN gave after the learned potential's quench.", "known_error": "Against 31 measured amorphous metals it was 3% high on average, and its root-mean-square error in a change was 9%.", "g_per_cm3": 6.76}}